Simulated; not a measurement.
{"formula": "Nd2H2SeS", "space_group": "P-3m1", "property": "refractive index and optical absorption", "method": {"name": "r²SCAN by independent particles, moved to HSE06's gap, without excitons, local fields, phonons or spin–orbit coupling", "program": "our DFT code", "known_error": "We have no test with 4f electrons held in the core, and in our tests on 54 other crystals with direct gaps over 1.2 eV, it missed the refractive index measured below the gap by 3% on average."}, "notes": ["The 4f electrons of Nd are held in the core, so every transition from or to them is missing, and the real crystal can absorb light below these onsets.", "The onsets share the error of HSE06's gap. In our tests on six semiconductors with 4f electrons in the core, HSE06's gap was narrower than the measured one, mostly an edge of absorption, by 0.35 eV on average and by up to 0.6.", "The remaining notes are on the crystal's structure and ground state.", "Nd is calculated as trivalent, with its 4f electrons held in the core, so their moment and levels are left out. Its PAW file is pslibrary's, regenerated with an added f projector that was set by agreement with VASP.", "The gap in r²SCAN is usually too narrow, but the 4f levels that are left out, above all Pr's and Tb's, can really lie inside a wide gap, and make the real one narrower still."], "structure": {"cell": {"a": 3.973, "c": 7.801}, "sites": [["Nd", "2d", "1/3", "2/3", 0.2586], ["H", "2d", "1/3", "2/3", 0.7428], ["Se", "1a", 0, 0, 0], ["S", "1b", 0, 0, 0.5]], "relaxed_in": "r²SCAN", "starting_structure": "a calculated one from the Alexandria database"}, "values": {"refractive_index_at_long_wavelengths": 2.66, "electronic_permittivity": 7.07, "refractive_index_at_589_nm": 2.84, "refractive_index_at_589_nm_by_polarisation": {"across c": 2.89, "along c": 2.75}, "birefringence_at_long_wavelengths": 0.09, "birefringence_at_589_nm": 0.136, "abbe_number": 10, "onset_of_direct_absorption_at_1_per_μm_eV": 2.76, "onset_above_band_gap_eV": 0.0, "onset_of_direct_absorption_at_10_per_μm_eV": 3.61, "direct_absorption_at_589_nm_per_μm": 0, "efficiency_of_an_ideal_solar_cell_0.5_μm_thick_by_direct_absorption_percent": 7.5}, "ground_state": {"method": "r²SCAN", "program": "our DFT code", "energy_above_hull_meV_per_atom": 1, "magnetic_order_without_4f_moments": "none"}, "notes_on_the_results": {"notes": ["Every transition is moved up by 0.31 eV, which makes the least direct gap 2.76 eV, as in HSE06. That is also its band gap.", "The transition across r²SCAN's least direct gap, at Γ, is allowed: its Kane energy 2|p|²/m is 10.55 eV, as a mean over polarisations (16 across c and 0.01 along c). That is summed over the 3 transitions within about 0.03 eV of the lowest.", "Some polarisation reaches 1 per μm at 2.76 eV, and at 3.55 eV all of them do, a spread of 0.78 eV. By axis, it is first reached at 2.76 eV across c and 3.55 eV along c.", "Up to 10 eV, the mean ε₂, smoothed by 0.1 eV, has a peak of 17 at 5.9 eV.", "Sunlight (AM1.5G) offers 3.4 mA/cm² above the band gap of 2.76 eV, of which a film 500 nm thick on a mirror, with no reflection at its front, absorbs 3.3. With only the radiative loss of a perfect absorber with that gap, a film's efficiency would be 7.5%."]}, "run_times": {"this_property": ["Our DFT code, HSE06 single point with band energies (6 atoms, 108 k-points, bands at 1 k-point): 28 s on 16 vCPUs (Intel Xeon).", "Our DFT code, r²SCAN single point with independent-particle optics (6 atoms, 196 k-points, 55 bands, k·p interpolation between the k-points): 26 s on 4 vCPUs (Intel Xeon).", "Our DFT code, r²SCAN single point with independent-particle optics (6 atoms, 196 k-points, 1 k-point for the optics, 20 empty bands): 16 s on 4 vCPUs (Intel Xeon).", "Together these used 10 vCPU-minutes."]}}